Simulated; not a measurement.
{"material": "amorphous SiO₂/largely crystalline HfO₂ with an oxide layer of 50% Sn and 50% Te", "family": "dipole layers between amorphous silica and largely crystalline hafnia", "design": {"dopant": "Sn", "codopant": "Te", "share": 50}, "added_cations_1e14_per_cm2": {"Sn": 3.63, "Te": 3.63}, "method": "Learned potentials made this structure. NEP89 quenched the two films, and PET-MAD relaxed them, and then, with every mass set to 25 u, melted the middle of the stack at 5000 K, held it at 3200 K for 4.5 ps, cooled it to 1400 K in 9 ps and then to 100 K, and relaxed it. r²SCAN at 500 eV (PAW, Γ point, dipole correction) then relaxed it for up to 12 steps, towards 0.12 eV/Å. Atoms tagged 0 stayed where the potentials put them, and those tagged 2 moved as one body. The undoped stacks' and crystalline oxides' values were calculated beforehand in the DFT code, with the same PAW files. A threshold shift is the vacuum step of a blank, which is the same stack with a layer of HfO₂, less this stack's.", "check_against_measurements": "This method missed its check: for six elements, differences between mean shifts were 0.32 V off, where 0.25 was allowed and predicting no change gives 0.44. That supports a large change's direction, and not its size. The other quantities are unchecked. No measured shift was compared for Sn. No measured shift was compared for Te.", "limits": "There is no silicon channel, gate metal or fixed charge, and the layer was put at the interface by hand. The potentials have no explicit long-range electrostatics. PET-MAD's energies favour large dipoles more than r²SCAN's do, so it probably exaggerates differences between layers. The slab's free faces can set its gap. The melt's height is fixed by an assumed volume for each oxide, which the added thickness mostly repeats.", "note": "This is one small glass. Its step scatters from glass to glass by 0.6 to 1.2 V, depending on the layer, so only the mean of many is a prediction. A state's shares are as the DFT code divides it among the atoms, and another division would give other shares.", "zero_of_the_shifts": "The blank only adds HfO₂ to HfO₂, which should shift nothing, yet its vacuum step lies 0.26 ± 0.05 V from that of the stack with no layer, for an unknown cause. So the zero of these shifts is unsure by about that much, and those from the blank were mostly more negative than the measured ones.", "threshold_shift_of_all_cells_V": {"mean": -0.39, "standard_error": 0.078, "cells": 126, "mean_from_the_stack_with_no_layer": -0.134}, "r2SCAN": {"vacuum_step_hafnia_less_silica_eV": -0.994, "slab_gap_eV": 3.104, "highest_filled_state_shares": {"O": 0.79, "Si": 0.0, "Hf": 0.02, "Te": 0.18, "Sn": 0.01}, "lowest_empty_state_shares": {"O": 0.57, "Si": 0.03, "Hf": 0.02, "Te": 0.03, "Sn": 0.36}, "threshold_shift_V": -0.467, "largest_force_left_eV_per_angstrom": 0.176, "dopants": {"Sn": {"effective_coordination_number": 4.62, "oxygen_bond_angstrom": 2.0, "share_of_its_oxygens_on_Si": 0.33, "share_of_its_oxygens_on_Hf": 0.4}, "Te": {"effective_coordination_number": 3.05, "oxygen_bond_angstrom": 1.903, "share_of_its_oxygens_on_Si": 0.25, "share_of_its_oxygens_on_Hf": 0.58}}, "Si_O_Si_bridges": 44, "oxygens_on_one_Si": 8, "O_O_bonds": 0}, "structure_from_the_learned_potentials": {"cell_angstrom": [10.5, 10.5, 30.0], "elements": "O Si O O O O O O O O O O O Si Si Si O O Si Si O O O O Si Si O Si Si O Si O Si O O O O Si O Si Si O O O Si O O O O O Si O O O O O O O Si O Si O Si O O Si Si Si Si O O O Hf O O Hf Hf O O O O O O O O O O O O Hf O O O Hf O Hf O O O O O O Hf O Hf O O Hf Hf Hf O O Hf O O O Hf Hf O O O O Hf O Hf Hf O Hf O Hf O Hf O O Hf Hf O O O Hf O O O Hf O O O Te O Te O O O Sn Te Sn O O Sn O Sn O O O Te O O O", "tags": "011001110001000011001101111100011001001110000010100101100001111000110011111211222221112122211112112122211122112122221122112121221122211222111212111111111111111111111111", "positions_angstrom": [[9.02, 7.674, 6.256], [7.847, 7.979, 12.249], [3.309, 7.675, 10.802], [6.569, 7.898, 8.866], [5.704, 0.952, 7.908], [2.144, 9.946, 12.315], [7.365, 6.51, 12.629], [2.652, 1.304, 10.357], [7.184, 9.766, 6.318], [5.627, 4.313, 5.69], [6.888, 3.154, 7.575], [0.486, 2.44, 13.003], [9.786, 10.264, 6.216], [10.114, 6.482, 6.594], [3.222, 9.884, 6.536], [6.782, 3.162, 5.947], [9.253, 8.334, 12.978], [1.062, 8.194, 14.007], [4.653, 4.762, 6.956], [9.652, 3.538, 6.231], [5.259, 6.003, 10.384], [0.67, 7.238, 10.552], [3.261, 10.345, 8.088], [6.052, 2.676, 9.974], [3.802, 6.18, 11.211], [1.982, 7.904, 9.891], [1.704, 9.464, 9.803], [10.299, 7.238, 13.573], [9.175, 4.836, 8.853], [6.327, 1.685, 5.456], [5.993, 0.391, 6.384], [6.894, 10.188, 10.141], [3.127, 0.629, 11.787], [0.166, 2.249, 6.089], [3.303, 5.57, 6.531], [0.211, 5.951, 12.662], [5.41, 5.811, 7.922], [2.508, 6.942, 6.948], [4.568, 10.45, 11.53], [6.675, 2.822, 11.507], [7.66, 8.901, 9.5], [2.224, 7.022, 8.541], [3.272, 8.268, 6.456], [9.987, 6.098, 8.186], [8.67, 9.215, 6.747], [1.891, 0.118, 5.915], [8.297, 8.043, 10.693], [4.352, 3.371, 7.792], [6.584, 1.329, 12.195], [10.084, 5.055, 5.784], [0.534, 0.724, 6.618], [10.141, 4.748, 10.249], [1.067, 7.062, 6.237], [3.025, 1.774, 12.942], [8.364, 3.026, 11.763], [8.748, 9.251, 8.368], [8.274, 3.358, 5.375], [9.363, 3.619, 7.814], [5.638, 2.512, 8.381], [4.146, 6.099, 12.79], [6.175, 10.381, 11.593], [5.717, 7.11, 14.847], [0.717, 5.704, 11.083], [4.597, 10.316, 5.816], [0.81, 0.624, 8.248], [6.348, 6.304, 9.122], [1.769, 1.961, 13.992], [1.939, 9.554, 13.872], [2.168, 0.381, 9.138], [7.698, 5.417, 9.117], [2.076, 3.021, 15.121], [2.347, 5.288, 11.01], [7.396, 7.374, 19.17], [1.972, 8.849, 19.052], [1.82, 3.647, 18.744], [2.004, 0.649, 24.192], [1.988, 10.222, 20.5], [6.168, 0.142, 18.5], [3.753, 7.048, 24.624], [3.753, 9.855, 24.565], [7.252, 9.857, 24.573], [7.255, 1.798, 24.623], [3.754, 4.606, 24.57], [9.529, 6.777, 14.955], [7.199, 5.979, 20.68], [3.911, 5.977, 20.436], [8.993, 4.652, 22.616], [5.527, 8.244, 19.253], [9.002, 7.374, 22.809], [9.002, 0.652, 24.195], [5.502, 9.9, 22.611], [3.939, 0.681, 20.303], [0.309, 6.036, 20.804], [5.584, 9.916, 20.493], [0.162, 7.852, 17.207], [2.004, 5.9, 24.197], [0.271, 3.496, 20.886], [5.982, 5.566, 18.46], [8.992, 9.901, 22.611], [7.15, 0.738, 20.719], [7.251, 4.608, 24.578], [5.502, 4.652, 22.616], [5.504, 0.651, 24.196], [1.842, 1.122, 18.966], [5.556, 4.728, 20.435], [0.251, 8.766, 20.956], [3.753, 1.796, 24.623], [0.254, 3.237, 23.097], [0.157, 2.184, 19.242], [2.003, 4.923, 20.439], [2.001, 4.648, 22.614], [5.982, 4.31, 15.092], [3.755, 8.486, 23.094], [2.004, 2.122, 22.805], [5.504, 7.373, 22.811], [2.001, 9.897, 22.61], [3.577, 7.618, 19.208], [9.044, 4.924, 20.529], [0.251, 9.856, 24.562], [0.254, 7.048, 24.623], [10.299, 2.416, 17.048], [0.211, 0.78, 20.794], [0.254, 8.485, 23.093], [7.126, 2.744, 17.231], [7.253, 3.242, 23.1], [8.978, 10.124, 20.522], [7.255, 7.05, 24.625], [3.754, 3.237, 23.096], [9.121, 6.224, 18.982], [7.365, 2.174, 19.238], [0.255, 1.797, 24.622], [9.002, 5.902, 24.2], [5.506, 2.124, 22.811], [8.975, 8.747, 19.068], [0.253, 7.513, 19.276], [5.504, 5.901, 24.201], [9.004, 2.125, 22.809], [0.252, 4.606, 24.568], [3.69, 8.731, 20.956], [3.533, 2.282, 19.026], [3.574, 3.464, 20.849], [2.003, 7.371, 22.807], [0.318, 5.0, 16.573], [7.253, 8.491, 23.097], [3.892, 3.612, 17.333], [1.354, 0.442, 14.537], [8.957, 3.525, 14.589], [9.123, 2.167, 13.327], [6.748, 9.176, 12.523], [9.152, 8.235, 16.212], [7.316, 8.697, 20.971], [9.007, 0.997, 18.969], [8.984, 3.587, 18.967], [5.771, 4.202, 17.011], [9.24, 3.909, 16.692], [5.91, 5.545, 13.559], [3.909, 0.982, 17.308], [7.34, 3.466, 20.926], [2.143, 4.302, 16.658], [4.159, 8.558, 17.164], [3.922, 7.498, 15.369], [1.976, 6.322, 18.891], [5.478, 3.033, 19.226], [3.088, 5.952, 16.111], [5.194, 10.248, 16.914], [5.942, 3.954, 12.314], [3.353, 9.197, 14.574], [7.661, 7.488, 17.061]]}, "structure_after_r2SCAN": {"cell_angstrom": [10.5, 10.5, 30.0], "elements": "O Si O O O O O O O O O O O Si Si Si O O Si Si O O O O Si Si O Si Si O Si O Si O O O O Si O Si Si O O O Si O O O O O Si O O O O O O O Si O Si O Si O O Si Si Si Si O O O Hf O O Hf Hf O O O O O O O O O O O O Hf O O O Hf O Hf O O O O O O Hf O Hf O O Hf Hf Hf O O Hf O O O Hf Hf O O O O Hf O Hf Hf O Hf O Hf O Hf O O Hf Hf O O O Hf O O O Hf O O O Te O Te O O O Sn Te Sn O O Sn O Sn O O O Te O O O", "tags": "011001110001000011001101111100011001001110000010100101100001111000110011111211222221112122211112112122211122112122221122112121221122211222111212111111111111111111111111", "positions_angstrom": [[9.02, 7.674, 6.256], [7.898, 7.915, 12.232], [3.301, 7.63, 10.844], [6.569, 7.898, 8.866], [5.704, 0.952, 7.908], [2.153, 9.819, 12.242], [7.41, 6.439, 12.549], [2.677, 1.254, 10.376], [7.184, 9.766, 6.318], [5.627, 4.313, 5.69], [6.888, 3.154, 7.575], [0.603, 2.163, 12.86], [9.786, 10.264, 6.216], [10.114, 6.482, 6.594], [3.222, 9.884, 6.536], [6.782, 3.162, 5.947], [9.307, 8.238, 12.965], [1.104, 7.996, 13.958], [4.653, 4.762, 6.956], [9.652, 3.538, 6.231], [5.266, 5.998, 10.393], [0.69, 7.188, 10.546], [3.261, 10.345, 8.088], [6.033, 2.594, 9.957], [3.814, 6.133, 11.218], [1.993, 7.884, 9.901], [1.708, 9.439, 9.772], [10.314, 7.075, 13.518], [9.175, 4.836, 8.853], [6.327, 1.685, 5.456], [5.993, 0.391, 6.384], [6.948, 10.173, 10.156], [3.171, 0.492, 11.759], [0.166, 2.249, 6.089], [3.303, 5.57, 6.531], [0.26, 5.815, 12.59], [5.41, 5.811, 7.922], [2.508, 6.942, 6.948], [4.601, 10.309, 11.462], [6.771, 2.699, 11.426], [7.68, 8.881, 9.502], [2.224, 7.022, 8.541], [3.272, 8.268, 6.456], [9.987, 6.098, 8.186], [8.67, 9.215, 6.747], [1.891, 0.118, 5.915], [8.34, 8.02, 10.675], [4.352, 3.371, 7.792], [6.568, 1.262, 12.218], [10.084, 5.055, 5.784], [0.534, 0.724, 6.618], [10.167, 4.701, 10.206], [1.067, 7.062, 6.237], [3.154, 1.584, 12.951], [8.462, 2.725, 11.481], [8.748, 9.251, 8.368], [8.274, 3.358, 5.375], [9.363, 3.619, 7.814], [5.638, 2.512, 8.381], [4.174, 5.974, 12.82], [6.2, 10.306, 11.595], [5.752, 6.886, 14.781], [0.757, 5.638, 11.032], [4.597, 10.316, 5.816], [0.81, 0.624, 8.248], [6.348, 6.304, 9.122], [1.841, 1.748, 13.934], [1.998, 9.347, 13.789], [2.168, 0.381, 9.138], [7.698, 5.417, 9.117], [2.107, 2.858, 15.01], [2.39, 5.232, 10.964], [7.335, 6.342, 18.863], [1.993, 7.791, 18.739], [1.766, 2.661, 18.455], [1.997, -0.386, 23.822], [2.035, 9.231, 20.116], [6.148, -0.694, 18.154], [3.746, 6.012, 24.254], [3.746, 8.819, 24.194], [7.245, 8.821, 24.202], [7.248, 0.763, 24.252], [3.747, 3.57, 24.2], [9.505, 6.449, 14.767], [7.195, 4.973, 20.419], [3.878, 5.008, 20.02], [8.987, 3.617, 22.246], [5.514, 7.3, 18.829], [8.996, 6.338, 22.438], [8.996, -0.384, 23.824], [5.495, 8.865, 22.241], [3.933, -0.283, 19.893], [0.349, 5.015, 20.456], [5.562, 8.942, 20.11], [0.212, 7.003, 16.957], [1.997, 4.864, 23.826], [0.231, 2.458, 20.534], [6.055, 4.655, 18.207], [8.986, 8.865, 22.24], [7.151, -0.259, 20.373], [7.244, 3.572, 24.208], [5.496, 3.616, 22.245], [5.498, -0.385, 23.826], [1.866, 0.121, 18.557], [5.546, 3.748, 20.112], [0.186, 7.746, 20.582], [3.746, 0.76, 24.252], [0.247, 2.201, 22.726], [0.165, 1.183, 18.843], [2.006, 3.901, 20.132], [1.994, 3.612, 22.244], [5.969, 3.968, 14.913], [3.748, 7.45, 22.723], [1.997, 1.086, 22.435], [5.497, 6.337, 22.441], [1.994, 8.861, 22.239], [3.611, 6.625, 18.751], [9.032, 3.914, 20.202], [0.244, 8.82, 24.192], [0.248, 6.012, 24.252], [10.258, 1.54, 16.677], [0.233, -0.245, 20.379], [0.247, 7.449, 22.722], [7.011, 1.829, 16.851], [7.247, 2.206, 22.729], [8.972, 9.148, 20.154], [7.248, 6.014, 24.255], [3.747, 2.201, 22.726], [9.1, 5.272, 18.722], [7.314, 1.172, 18.866], [0.248, 0.761, 24.251], [8.995, 4.866, 23.829], [5.499, 1.088, 22.44], [8.944, 7.809, 18.618], [0.246, 6.506, 18.945], [5.498, 4.865, 23.83], [8.997, 1.089, 22.438], [0.246, 3.57, 24.197], [3.722, 7.735, 20.561], [3.5, 1.382, 18.619], [3.57, 2.48, 20.518], [1.997, 6.335, 22.437], [0.164, 4.25, 16.468], [7.246, 7.455, 22.726], [3.844, 3.105, 17.22], [1.476, 0.227, 14.504], [8.823, 2.67, 14.323], [9.27, 1.633, 12.882], [6.799, 9.113, 12.525], [9.086, 7.599, 16.297], [7.315, 7.694, 20.577], [8.987, 0.027, 18.602], [8.954, 2.624, 18.592], [5.746, 3.358, 16.715], [9.202, 3.045, 16.453], [6.064, 5.366, 13.523], [4.077, 0.466, 16.839], [7.336, 2.451, 20.559], [2.109, 3.987, 16.673], [4.128, 8.114, 16.837], [3.851, 7.054, 15.011], [1.951, 5.237, 18.432], [5.457, 2.086, 18.897], [3.136, 5.674, 16.178], [5.27, 9.614, 16.48], [6.156, 3.933, 12.166], [3.447, 8.867, 14.336], [7.682, 6.486, 16.793]]}, "run_times": ["melt and quench of 2 cells with the learned potential PET-MAD, 64 runs (168 atoms): 2,907 to 5,144 s each on 4 vCPUs (AMD EPYC).", "r²SCAN relaxation, 128 runs (168 atoms): 144 to 926 s each on 16 vCPUs (AMD EPYC, Intel Xeon).", "HSE06 single point, 4 runs (168 atoms): 432 to 620 s each on 16 vCPUs (AMD EPYC)."]}